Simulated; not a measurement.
{"formula": "SrFeN2", "space_group": "P-1", "property": "effective masses", "method": {"name": "r²SCAN without spin–orbit coupling or phonons, as the bare bands' conductivity masses, averaged over each edge's carriers at 300 K", "program": "The DFT code and BoltzTraP2 26.3.1"}, "notes": ["A carrier's mass is the harmonic mean over directions.", "The distance to the next band is the least at one k-point, among the states within 0.1 eV of the edge.", "The moments are held in their order, which a real crystal may have lost at 300 K. Another order, even of nearly the same energy, can halve or double a heavy mass.", "The remaining notes are on the crystal's structure and ground state.", "r²SCAN can choose the wrong magnetic order, or give one to a crystal that really has none."], "caution": "Some of these results are doubtful; see the notes after them.", "values": {"electron_mass_mₑ": 3.3, "electron_masses_by_direction_mₑ": {"at 6° from [1−11]": 1.8, "at 20° from [111]": 3.3, "at 17° from [10−1]": 27}, "electron_density_of_states_mass_mₑ": 4.8, "effective_density_of_conduction_states_at_300_K_per_cm3": 2.6e+20, "distance_to_the_next_conduction_band_of_its_spin_eV": 0.01, "hole_mass_mₑ": 4.4, "hole_masses_by_direction_mₑ": {"at 14° from b": 2.2, "at 11° from the normal to the bc plane": 7.2, "at 11° from the normal to the ab plane": 11}, "hole_density_of_states_mass_mₑ": 3.9, "effective_density_of_valence_states_at_300_K_per_cm3": 1.9e+20, "distance_to_the_next_valence_band_of_its_spin_eV": 0.12}, "structure": {"cell": {"a": 5.58, "b": 6.157, "c": 7.305, "alpha": 91.65, "beta": 90.92, "gamma": 113.63}, "sites": [["Sr", "2i", 0.1738, 0.3403, 0.4412], ["Sr", "2i", 0.3236, 0.6635, 0.9222], ["Fe", "2i", 0.0629, 0.1278, 0.8668], ["Fe", "2i", 0.4394, 0.8879, 0.3557], ["N", "2i", 0.0867, 0.1961, 0.1051], ["N", "2i", 0.096, 0.7209, 0.2527], ["N", "2i", 0.3739, 0.2508, 0.7774], ["N", "2i", 0.4093, 0.7813, 0.5951]], "relaxed_in": "r²SCAN", "starting_structure": "a calculated one, made by putting other elements into a structure from the Materials Project or the Crystallography Open Database and relaxing it with the learned potential PET-OMat"}, "ground_state": {"method": "r²SCAN", "program": "dft", "energy_above_hull_meV_per_atom": 36, "magnetic_order": "antiferromagnetic"}, "notes_on_the_results": {"notes": ["The gap of these bands, 0.35 eV, is well under HSE06's, 1.02, but HSE06 can overstate the gaps of such compounds, so either may be the nearer.", "The real crystal may be a metal, without these band edges.", "The magnetic cell is twice as large as the crystal's primitive cell. That folds the bands, so the next band can be the same one, brought from another wavevector.", "The remaining notes are on the crystal's structure and ground state.", "The crystal's relaxation began in space group Cmce with 16 atoms in the primitive cell, and didn't keep that symmetry.", "Without a U, the gap in r²SCAN of a compound with moments on an open d shell can be several times too narrow."], "on_the_method": {"known_error": "We have no test on magnets or on bands as narrow as its electrons' and holes', whose masses depend strongly on the functional, and whose real carriers often hop as small polarons."}}, "run_times": {"this_property": ["r²SCAN single point with band energies, 5 runs (32 atoms, 96 k-points, spin-polarised): from 58 s (bands at 71 k-points) to 2.2 min (bands at 320 k-points) on 16 vCPUs (AMD EPYC), summing to 8.7 min.", "BoltzTraP2, band interpolation and Boltzmann transport (32 atoms, 16 bands, 588 irreducible k-points): 14 s on 4 vCPUs (AMD EPYC).", "Together these used 2.3 vCPU-hours."]}}